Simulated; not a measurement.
{"step": "CH3C(CH3)OH* → CH3C(CH3)O* + H*", "face": "W(110)", "about": "Part of a network of reactions for the thermal atomic layer deposition of W on itself. The slab was cut from the crystal at rev-vdW-DF2's lattice (a = 3.172 Å), and is 6.7 Å thick, with its lowest 50% of atoms held. In rev-vdW-DF2's tests of this slab with Cl, CO and an adatom, a finer k-mesh than the energies' moved an energy of adsorption by up to 0.04 eV (2.1%), a wider cell (where the site was the same) by 0.010 eV (0.5%), and more held layers by 0.02 eV (0.8%), where the percentages are of those energies' mean size.", "method": "Plane-wave PAW DFT in our DFT code. rev-vdW-DF2 made the structures and vibrations, from starts that learned potentials proposed, and r²SCAN+rVV10, optB88-vdW and RPBE are single points on those structures. optB88-vdW is close kin to rev-vdW-DF2, so their agreement shows little, and RPBE has no dispersion, so it binds large fragments too weakly. A star marks what is adsorbed. Each fragment is alone in its cell on a clean face, where a film that grows is crowded and rough. Energies are electronic, with no zero-point energy unless they say so. The slab is W64, with its lowest 32 atoms held, in a cell of 1.14 nm² by 25 Å, with a dipole correction. Its k-mesh is 3×3 for structures and 3×3 for energies, which are extrapolated from a Gaussian smearing of 0.2 eV. Each energy had a search for lower electronic states. rev-vdW-DF2's also tested for a magnet, and the other methods have spin only where it found one. Wavenumbers are with the slab held still, so by the reduced mass the stretch of a bond to one of its atoms is too low, by up to about half where that atom is much the lighter. Reactants and products are each at their lowest found, and apart, from runs that aren't among those timed here. Atoms count as bonded within 1.22 times the sum of their covalent radii plus 0.1 Å, and hollows of different stacking aren't told apart.", "search": "The learned potential PET-MAD began 18 scans and 40 guesses with the bonds half made, and refined the lowest, which it also tried at 24 other places. Another learned potential climbed from 32 copies of the lowest tops. DFT tried 4 of the lowest paths, and a lower one may exist. Moves between sites and conformers are taken to be faster than the step. One calculator jumped between all these structures, which is the likely cause of any warning on its trajectory's energy.", "known_errors": ["Against 15 barriers of small molecules on Ru, Rh, Ir and NiAl, derived from measurements (three are those of functionals that match molecular beams, one of them RPBE), the mean absolute error was 0.41 eV (46% of the mean size) in rev-vdW-DF2, 0.50 (55%) in r²SCAN+rVV10, 0.35 (39%) in optB88-vdW and 0.16 (18%) in RPBE. On average rev-vdW-DF2 put the 7 from the gas 0.56 eV (77%) too low, the 5 splittings on the surface 0.29 eV (31%) too low and the 3 recombinations 0.28 eV (22%) too high. In rev-vdW-DF2, 29 differences between them of over 0.2 eV (0.87 on average) were 58% off, and 86% had the right sign. So rev-vdW-DF2 missed our pass mark (0.2 eV and 25%, with differences under 50% off and 85% right in sign). RPBE met it. Trends between faces are barely tested. No measured case had a halogen, a precursor or a large ligand, or was on Mo or a silicide.", "A random 162 steps were searched again on PET-MAD alone, about three times as hard and from another seed. In rev-vdW-DF2 its top was over 0.1 eV lower (about 14% of a typical barrier) in 24, and that much higher in 11. Only 10 of the lower ones were converged saddles that lead to the products, and those were at most 0.5 eV lower.", "As a test of the program alone, VASP made r²SCAN+rVV10 single points on the same structures for 1099 steps of smaller fragments without spin. Its barriers differed from our DFT code's by a mean 0.004 eV (0.6% of their mean size), and by at most 0.03."], "outcome": "The top is a saddle that was converged on DFT's forces, with a negative curvature along its mode. DFT relaxations from its two sides gave the structures before and after it. Those could stop at 0.05 eV/Å, so either may be a shelf and no true minimum.", "top_above_the_reactants_eV": {"rev-vdW-DF2": 0.58, "r²SCAN+rVV10": 0.62, "optB88-vdW": 0.64, "RPBE": 0.62, "range": "0.06 eV, 10% of their mean size (0.06 eV without RPBE)"}, "reaction_energy_eV": {"rev-vdW-DF2": -1.33, "r²SCAN+rVV10": -1.52, "optB88-vdW": -1.31, "RPBE": -1.24, "range": "0.28 eV, 21% of their mean size (0.21 eV without RPBE)", "signs": "agree"}, "rates": {"about": "By transition-state theory, at kT/h over the highest in free energy of the top and the two sides, with no tunnelling, diffusion or count of equivalent paths. Where two fragments meet, a constant is per site, and is to be multiplied by both coverages. The adsorbate's atoms vibrate harmonically on a rigid slab, with imaginary modes and those under 50 cm⁻¹ raised to that, which understates the entropy of what is loosely bound.", "°C": [200, 300, 400], "forward": {"rev-vdW-DF2_zero_point_change_to_the_top_eV": -0.18, "rev-vdW-DF2_prefactor_over_the_top_at_300_°C_per_s": "8.6e+12", "log10_rate_constant_per_s": {"rev-vdW-DF2": [8.7, 9.5, 10.0], "r²SCAN+rVV10": [8.3, 9.1, 9.7], "optB88-vdW": [8.1, 9.0, 9.6], "RPBE": [8.2, 9.1, 9.7], "range": [0.6, 0.5, 0.4], "range_without_RPBE": [0.6, 0.5, 0.4]}}, "backward": {"rev-vdW-DF2_zero_point_change_to_the_top_eV": -0.04, "rev-vdW-DF2_prefactor_over_the_top_at_300_°C_per_s": "1.1e+13", "log10_rate_constant_per_s": {"rev-vdW-DF2": [-6.9, -3.4, -0.9], "r²SCAN+rVV10": [-9.3, -5.4, -2.6], "optB88-vdW": [-7.3, -3.7, -1.2], "RPBE": [-6.3, -2.9, -0.5], "range": [3.0, 2.5, 2.1], "range_without_RPBE": [2.4, 2.0, 1.7]}}}, "in_rev-vdW-DF2": {"apart": {"CH3C(CH3)OH*": "C to 1 W; O to 1 W", "CH3C(CH3)O*": "C to 1 W; O to 3 W", "H*": "H to 3 W"}, "along_the_path": {"before": {"eV_against_the_top_on_the_structures_mesh": -0.55, "parting_O10–H11_Å": 0.98, "bonded": "C to 1 W; O to 1 W"}, "top": {"eV_against_the_top_on_the_structures_mesh": 0.0, "parting_O10–H11_Å": 1.3, "bonded": "C to 1 W; O to 1 W; H to 1 W"}, "after": {"eV_against_the_top_on_the_structures_mesh": -1.85, "parting_O10–H11_Å": 2.9, "bonded": "C to 1 W; O to 3 W; H to 3 W"}}, "at_the_top": {"bonds_to_the_slab_Å": {"C5–W(s)": [2.29], "O10–W(s)": [2.11], "H11–W(s)": [2.02]}, "own_bonds_Å": {"C1–C5": 1.53, "C5–C6": 1.53, "C5–O10": 1.47}, "bader_charge_e": -0.79, "bader_charges_e": {"C1": 0.02, "C5": 0.1, "C6": 0.0, "O10": -0.98}, "work_function_eV": {"clean": 5.02, "with_it": 4.65}, "d_band_centre_of_the_bonded_atoms_when_clean_eV": 0.0, "largest_move_of_a_slab_atom_Å": 0.11, "wavenumbers_cm-1": "1360i 64 108 134 186 221 250 307 333 411 423 563 750 839 886 898 956 1045 1100 1117 1234 1321 1335 1361 1410 1411 1453 2624 2890 2900 2966 2998 3017", "structure_Å": "C1 0.00 0.00 3.08; H2 -0.37 0.19 4.10; H3 1.10 -0.07 3.11; H4 -0.40 -0.97 2.74; C5 -0.44 1.14 2.16; C6 -0.06 2.47 2.81; H7 1.03 2.53 2.98; H8 -0.34 3.40 2.23; H9 -0.60 2.61 3.76; O10 -1.91 1.09 2.16; H11 -2.21 2.18 1.52; W(s) 0.46 0.76 0.09; W(s) -2.30 0.74 0.11"}}, "run_times": ["a search for a fragment's poses with the learned potential PET-MAD (75 atoms): 358 s on 16 vCPUs (AMD EPYC).", "a search for a step's saddles with the learned potential PET-MAD (75 atoms): 1,299 s on 16 vCPUs (Intel Xeon).", "rev-vdW-DF2 search for a saddle and its ends in our DFT code, with the learned potential PET-MAD choosing the steps, 2 runs (75 atoms): 1,792 to 2,439 s each on 16 vCPUs (AMD EPYC, Intel Xeon).", "rev-vdW-DF2 relaxation of a slab in our DFT code (64 atoms): 78 s on 16 vCPUs (Intel Xeon).", "rev-vdW-DF2 single point on a slab in our DFT code, with a search for lower electronic states, 3 runs (64 to 75 atoms): 122 to 368 s each on 16 vCPUs (AMD EPYC, Intel Xeon).", "r²SCAN+rVV10 single point on a slab in our DFT code, with a search for lower electronic states, 2 runs (64 to 75 atoms): 151 to 462 s each on 16 vCPUs (AMD EPYC, Intel Xeon).", "optB88-vdW single point on a slab in our DFT code, with a search for lower electronic states, 2 runs (64 to 75 atoms): 45 to 50 s each on 16 vCPUs (AMD EPYC).", "RPBE single point on a slab in our DFT code, with a search for lower electronic states, 2 runs (64 to 75 atoms): 29 to 73 s each on 16 vCPUs (AMD EPYC).", "searches for saddles and their ends with a learned potential, and not DFT (75 atoms): 16 s on one shared H100.", "rev-vdW-DF2 force constants of an adsorbate by finite differences in our DFT code, 2 runs (75 atoms): 901 to 1,742 s each on 16 vCPUs (AMD EPYC, Intel Xeon)."]}